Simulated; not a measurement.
{"formula": "TaFePd6", "space_group": "P4/mmm", "property": "orbital make-up of the electronic states", "method": {"name": "r²SCAN, with Löwdin's projections of the states", "program": "our DFT code", "known_error": "In our tests on 61 crystals, our DFT code and VASP agreed within 0.05 eV on a centre and 1 point on a share nine times in ten, but another choice of orbitals often changes a share by 10 to 60% of itself, and typically moves a centre by 0.1 eV, or by 0.3 for an early metal's d and 0.7 for a metal's p."}, "notes": ["Our DFT code projects the states on free atoms' orbitals, made orthogonal by Löwdin's method, and our own script averages over energy, so counts and shares are approximate.", "A shell's centre is the mean energy of the middle 80% of its filled states, over all its element's atoms, and its marks are the means around their 10% and 90% points. Its count includes its share of the bonds, so a formally empty shell has one too.", "Energies are from the Fermi level, and states are counted down to −12 eV, or −17 for Ta 5d. A shell may have gaps between its marks, so its centre is a mean and needn't be a level. Weight in a distant band can pull a mark far out, and the centre too.", "Densities of states are of both spins, and are converged to about 5%, except beside narrow peaks and in dips. Those at the Fermi level are averaged over about 0.1 eV, so beside a steep edge they take in its tail.", "The rest of the states lies in shells that aren't named, such as most elements' outer s, or in no orbital, as between the atoms. Most metals' empty p shells aren't projected on, so their neighbours' counts and shares take in part of that weight.", "These states are calculated without spin–orbit coupling, which would split Ta 5d.", "The remaining notes are on the crystal's structure and ground state.", "r²SCAN can give a metal moments that are too large, or that the real one lacks, and can choose the wrong order."], "structure": {"cell": {"a": 5.521, "c": 3.884}, "sites": [["Ta", "1a", 0, 0, 0], ["Fe", "1c", 0.5, 0.5, 0], ["Pd", "2f", 0, 0.5, 0], ["Pd", "4k", 0.2491, 0.2491, 0.5]], "relaxed_in": "r²SCAN", "starting_structure": "a calculated one from the Alexandria database"}, "values": {"filled_shells": {"Ta 5d": {"electrons_per_atom": 3.6, "centre_eV": -3.7, "lower_mark_eV": -5.8, "upper_mark_eV": -1.0}, "Fe 3d": {"electrons_per_atom": 6.3, "centre_eV": -4.18, "lower_mark_eV": -5.8, "upper_mark_eV": -1.3}, "Pd 4d": {"electrons_per_atom": 9.3, "centre_eV": -3.5, "lower_mark_eV": -5.5, "upper_mark_eV": -1.4}}, "states_at_the_fermi_level_per_eV_per_atom": 0.35, "mean_states_per_eV_per_atom_in_ranges_from_the_fermi_level": {"−1.5 to 0 eV": 0.67, "−0.3 to 0 eV": 0.2, "0 to 0.3 eV": 0.63, "0 to 1.5 eV": 0.91}, "shares_at_the_fermi_level_percent": {"Fe 3d": 61, "Pd 4d": 19, "Ta 5d": 12, "the rest": 9}, "states_at_the_fermi_level_per_eV_per_atom_of_its_element": {"Ta 5d": 0.33, "Fe 3d": 1.71, "Pd 4d": 0.087}}, "ground_state": {"method": "r²SCAN", "program": "our DFT code", "energy_above_hull_meV_per_atom": 0, "magnetic_order": "antiferromagnetic"}, "notes_on_the_results": {"notes": ["Within 1.5 eV of the Fermi level the density of states, per eV and atom and averaged over about 0.1 eV, is highest (1.17) at +1.10 eV. Within 1.5 eV of the Fermi level it is lowest (0.17) at −0.20 eV."]}, "run_times": {"this_property": ["Our DFT code, r²SCAN single point with density of states (16 atoms, 7×7×7 k-mesh, 12×12×12 k-mesh for the density of states, spin-polarised): 55 s on 16 vCPUs (AMD EPYC)."]}}